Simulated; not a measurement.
{"formula": "MnGaRuO6", "space_group": "P4_2nm", "property": "electric field gradients and quadrupole couplings", "method": {"name": "r²SCAN+U (U = 1.7 eV on Mn)", "program": "dft", "known_error": "In our tests on 74 crystals, none a known magnet or with a U, 83 quadrupole couplings lay typically 10% from the measured ones, but small ones can be far off, and in four salts with nearly degenerate d orbitals Fe's Mössbauer splittings were mostly 1.6 to 3 times too large."}, "notes": ["The gradients are for atoms at rest. Vzz is the tensor's principal value of largest size. A coupling is the size of eQVzz/h, for the isotope's tabulated quadrupole moment Q (Stone, IAEA, INDC(NDS)-0833, 2021). A site's number counts its element's sites in the structure's order.", "The gradients are those of the magnetic state, whose order, uneven filling of the orbitals or slight distortion can give a site a gradient or an asymmetry that the structure's symmetry forbids. Where it makes a site's atoms differ, the largest is given. An NQR line leaves out the hyperfine field of that order, which would split it.", "The remaining notes are on the crystal's structure and ground state.", "r²SCAN+U can choose the wrong magnetic order, or give one to a crystal that really has none."], "caution": "Some of these results are doubtful; see the notes after them.", "structure": {"cell": {"a": 4.499, "c": 8.863}, "sites": [["Mn", "2a", 0, 0, 0], ["Ga", "2a", 0, 0, 0.3307], ["Ru", "2a", 0, 0, 0.664], ["O", "4c", 0.1902, 0.1902, 0.8351], ["O", "4c", 0.1928, 0.1928, 0.1614], ["O", "4c", 0.2003, 0.2003, 0.5001]], "relaxed_in": "r²SCAN+U (U = 1.7 eV on Mn)", "starting_structure": "a calculated one from the Alexandria database"}, "values": {"sites": {"Mn": {"Vzz_1e21_V_per_m2": -1.19, "asymmetry": 0.2, "isotope": "55Mn", "quadrupole_coupling_size_MHz": 9.46, "highest_NQR_line_MHz": 2.82}, "Ga": {"Vzz_1e21_V_per_m2": -2.11, "asymmetry": 0.13, "Vzz_axis": "along c", "isotope": "69Ga", "quadrupole_coupling_size_MHz": 8.74, "highest_NQR_line_MHz": 4.38}, "Ru": {"Vzz_1e21_V_per_m2": 4.17, "asymmetry": 0.09, "isotope": "101Ru", "quadrupole_coupling_size_MHz": 46.4, "highest_NQR_line_MHz": 13.9}, "O1": {"Vzz_1e21_V_per_m2": -8.83, "asymmetry": 0.06, "isotope": "17O", "quadrupole_coupling_size_MHz": 5.47, "highest_NQR_line_MHz": 1.64}, "O2": {"Vzz_1e21_V_per_m2": -9.65, "asymmetry": 0.57, "isotope": "17O", "quadrupole_coupling_size_MHz": 5.98, "highest_NQR_line_MHz": 1.7}, "O3": {"Vzz_1e21_V_per_m2": -9.2, "asymmetry": 0.58, "isotope": "17O", "quadrupole_coupling_size_MHz": 5.69, "highest_NQR_line_MHz": 1.62}}}, "ground_state": {"method": "r²SCAN+U", "program": "dft", "energy_above_hull_meV_per_atom": 9, "magnetic_order": "ferrimagnetic"}, "notes_on_the_results": {"notes": ["By Löwdin's projections, Ga's p orbital along the axis of Vzz holds 0.45 electrons, and the two across it 0.43 each on average. These counts move charge from anions to cations, so they compare only between sites with like neighbours, and to about 0.03 electron. In our tests an imbalance of under 0.2 electron followed the gradient poorly.", "At Mn, Ru, O1, O2 and O3, a coarser mesh of k-points may change the gradient by up to a quarter, or by 0.04 × 10²¹ V/m² where it is small.", "The remaining notes are on the crystal's structure and ground state.", "The electrons with a U may settle in several states, and this is the lowest that a search found in this cell.", "The crystal comes out as a metal with its U, which suits insulators: a U favours moments, and an order of charges or orbitals that would open a gap can be missed.", "The ground state leaves out spin–orbit coupling, which is strong on Ru, and can change or remove the moments, and with them the order and any gap."]}, "run_times": {"this_property": ["r²SCAN+U single point with electric field gradients, 2 runs (18 atoms, spin-polarised): 62 s (486 k-points) and 76 s (980 k-points) on 16 vCPUs (AMD EPYC).", "r²SCAN+U single point (18 atoms, 486 k-points, spin-polarised): 68 s on 16 vCPUs (AMD EPYC).", "Together these used 55 vCPU-minutes."]}}